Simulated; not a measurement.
{"material": "S in Au", "family": "solutes and stacking faults in silver and gold", "design": {"metal": "Au", "solute": "S"}, "subject": "A solute's effect on the intrinsic stacking fault of an fcc metal", "method": "The DFT code: r²SCAN with PAW at 420 eV and Gaussian smearing of 0.2 eV, extrapolated to none. Periodic stacks of six close-packed layers of four atoms, with and without an intrinsic fault, have their atoms relaxed in a fixed cell, on a mesh of 15×15×5 k-points, or 17×17×6 in Cu. A solute's volume comes from the stress in a cube of 108 atoms, which the learned potential PET-OMat relaxes first. It has 6×6×6 k-points, or 3×3×3 where a solute off centre leaves too little symmetry, which moved three solutes' volumes by 0.3 to 0.8 Å³. Solutes from Ti to Co, Nb to Ru and Ta to Os are given a starting spin. If PET-OMat finds that a rattle lowers any stack with the solute, all four start from its rattled minima. Those stacks, and the ones with spin in Ag or Au, have 11×11×4 k-points, or 13×13×5 in Cu.", "check_against_measurements": {"summary": "Six pure metals' faults were compared with the medians of electron microscopy's values (among them Cockayne 1971, Stobbs 1971, Jenkins 1972, Carter 1977, Mills 1989 and Balk 2001), and the ratio between two of them was about 30% off. Five solutes' slopes were 1.6 mJ/m² off for each at.%, against 2.7 for predicting no change: Sn in Ag (Ruff 1967), and in Cu, where ours were all steeper, Al (Carter 1977 and others), Mn (Phil. Mag. A 56, 161, 1987), Zn (Howie 1961) and Ge (J. Phys. Soc. Japan 18 Suppl. II, 118, 1963), the last two being single alloys of 8 to 10 at.% that we set against other studies' pure Cu. A sixth, Mg in Al (Kritzinger 1967), whose measured change is within its own error, was missed by 36. Those slopes took the pure metal as the zero. After tests in thicker stacks the third layer replaced it, and the same five are then 0.95 mJ/m² off, which is no fresh test. Differences between solutes were tested only within Cu, while nothing checks a solute in Au or the added volume.", "properties": {"slope of the stacking-fault energy": {"bar": "missed, with an error of 1.6 mJ/m² on five solutes in Cu and Ag, which is just at the bar and beats the 2.7 of predicting no change, though counting an imprecise measurement in Al would make both about 15, and the slope's zero has since been changed", "least_change_taken_as_resolved": "2.4 mJ/m² per at.%"}}}, "limits": "All is at 0 K. The solute takes the place of a metal atom and lies at random, so it doesn't gather at the fault, and whether it would dissolve or precipitate isn't tested. Each solute has six images of itself two bond lengths away in its layer, with their spins parallel. The third layer is the slope's zero, which leaves out whatever the solute does from afar, as by swelling the lattice. For six solutes in Cu, five of them picked since their third layer lay far from the pure metal's value, stacks of twelve layers gave slopes within 1.0 mJ/m² of these with their own farthest layer as the zero, and within 2.6 with the pure metal as the zero. All four slopes that were checked in Cu were 0.4 to 1.2 mJ/m² too negative, so the sign of a slope smaller than that is unsure. A solute with spin starts from one state in each cell, and no lower one is sought. In the DFT code, another start lowered the unrelaxed stack with the solute beside the fault by 0.04 to 0.06 eV for Ti in Ag, by 0.02 for V in Au, and by under 0.01 for six other pairs. There 0.01 eV is 0.4 mJ/m² in the slope, so the sign of Ti's in Ag is unsure.", "values": [{"property": "volume that one dissolved atom adds", "value": 5.028, "unit": "Å³"}, {"property": "stacking-fault energy of the pure metal", "value": 32.428, "unit": "mJ/m²"}, {"property": "slope of the stacking-fault energy", "value": -1.276, "unit": "mJ/m² per at.%"}], "report": "Au is fcc here, with a = 4.124 Å and a bulk modulus of 153 GPa.\nIn the grain, S (in place of one Au, 3 neighbours at 2.50 Å and the next at 3.03) changes the volume by +5.03 Å³, or +29% of one Au atom's. The learned potential PET-OMat relaxed that cell, and r²SCAN relaxed it further.\nAt 0 K, the intrinsic stacking fault of pure Au costs 32.4 mJ/m². With S as a quarter of the first, second or third layer from the fault, it costs 30.4, 46.8 or 46.6. In so thin a stack the solute's images can shift all three alike, so the third is taken as the zero. A random solution has the first two's differences from it on both sides of the fault, so each at.% changes the fault's energy by -1.28 mJ/m².\nIn the learned potential PET-OMat a rattle lowers at least one of the stacks with S, so DFT relaxed all four from that potential's rattled minima. S ends 0.73 Å from the centre of its neighbours with no fault, and 0.71, 0.70 and 0.71 Å with one.", "cells": [{"cell": "clean grain", "k_mesh": [3, 3, 3], "energy_eV": -1421658.6467192245, "stress_GPa": [[0.0945, -0.0, -0.0], [-0.0, 0.0945, 0.0], [-0.0, 0.0, 0.0945]], "total_site_moment_bohr_magnetons": 0.0, "start_made_by": "the ideal lattice", "start_angstrom": {"symbols": ["Au", "Au", "Au", "Au", "Au", "Au", "Au", "Au", "Au", "Au", "Au", "Au", "Au", "Au", "Au", "Au", "Au", "Au", "Au", "Au", "Au", "Au", "Au", "Au", "Au", "Au", "Au", "Au", "Au", "Au", "Au", "Au", "Au", "Au", "Au", "Au", "Au", "Au", "Au", "Au", "Au", "Au", "Au", "Au", "Au", "Au", "Au", "Au", "Au", "Au", "Au", "Au", "Au", "Au", "Au", "Au", "Au", "Au", "Au", "Au", "Au", "Au", "Au", "Au", "Au", "Au", "Au", "Au", "Au", "Au", "Au", "Au", "Au", "Au", "Au", "Au", "Au", "Au", "Au", "Au", "Au", "Au", "Au", "Au", "Au", "Au", "Au", "Au", "Au", "Au", "Au", "Au", "Au", "Au", "Au", "Au", "Au", "Au", "Au", "Au", "Au", "Au", "Au", "Au", "Au", "Au", "Au", "Au"], "cell": [[12.3729, 0.0, 0.0], [0.0, 12.3729, 0.0], [0.0, 0.0, 12.3729]], "positions": [[0.0, 0.0, 0.0], [0.0, 2.06215, 2.06215], [2.06215, 0.0, 2.06215], [2.06215, 2.06215, 0.0], [0.0, 0.0, 4.1243], [0.0, 2.06215, 6.18645], [2.06215, 0.0, 6.18645], [2.06215, 2.06215, 4.1243], [0.0, 0.0, 8.2486], [0.0, 2.06215, 10.31075], [2.06215, 0.0, 10.31075], [2.06215, 2.06215, 8.2486], [0.0, 4.1243, 0.0], [0.0, 6.18645, 2.06215], [2.06215, 4.1243, 2.06215], [2.06215, 6.18645, 0.0], [0.0, 4.1243, 4.1243], [0.0, 6.18645, 6.18645], [2.06215, 4.1243, 6.18645], [2.06215, 6.18645, 4.1243], [0.0, 4.1243, 8.2486], [0.0, 6.18645, 10.31075], [2.06215, 4.1243, 10.31075], [2.06215, 6.18645, 8.2486], [0.0, 8.2486, 0.0], [0.0, 10.31075, 2.06215], [2.06215, 8.2486, 2.06215], [2.06215, 10.31075, 0.0], [0.0, 8.2486, 4.1243], [0.0, 10.31075, 6.18645], [2.06215, 8.2486, 6.18645], [2.06215, 10.31075, 4.1243], [0.0, 8.2486, 8.2486], [0.0, 10.31075, 10.31075], [2.06215, 8.2486, 10.31075], [2.06215, 10.31075, 8.2486], [4.1243, 0.0, 0.0], [4.1243, 2.06215, 2.06215], [6.18645, 0.0, 2.06215], [6.18645, 2.06215, 0.0], [4.1243, 0.0, 4.1243], [4.1243, 2.06215, 6.18645], [6.18645, 0.0, 6.18645], [6.18645, 2.06215, 4.1243], [4.1243, 0.0, 8.2486], [4.1243, 2.06215, 10.31075], [6.18645, 0.0, 10.31075], [6.18645, 2.06215, 8.2486], [4.1243, 4.1243, 0.0], [4.1243, 6.18645, 2.06215], [6.18645, 4.1243, 2.06215], [6.18645, 6.18645, 0.0], [4.1243, 4.1243, 4.1243], [4.1243, 6.18645, 6.18645], [6.18645, 4.1243, 6.18645], [6.18645, 6.18645, 4.1243], [4.1243, 4.1243, 8.2486], [4.1243, 6.18645, 10.31075], [6.18645, 4.1243, 10.31075], [6.18645, 6.18645, 8.2486], [4.1243, 8.2486, 0.0], [4.1243, 10.31075, 2.06215], [6.18645, 8.2486, 2.06215], [6.18645, 10.31075, 0.0], [4.1243, 8.2486, 4.1243], [4.1243, 10.31075, 6.18645], [6.18645, 8.2486, 6.18645], [6.18645, 10.31075, 4.1243], [4.1243, 8.2486, 8.2486], [4.1243, 10.31075, 10.31075], [6.18645, 8.2486, 10.31075], [6.18645, 10.31075, 8.2486], [8.2486, 0.0, 0.0], [8.2486, 2.06215, 2.06215], [10.31075, 0.0, 2.06215], [10.31075, 2.06215, 0.0], [8.2486, 0.0, 4.1243], [8.2486, 2.06215, 6.18645], [10.31075, 0.0, 6.18645], [10.31075, 2.06215, 4.1243], [8.2486, 0.0, 8.2486], [8.2486, 2.06215, 10.31075], [10.31075, 0.0, 10.31075], [10.31075, 2.06215, 8.2486], [8.2486, 4.1243, 0.0], [8.2486, 6.18645, 2.06215], [10.31075, 4.1243, 2.06215], [10.31075, 6.18645, 0.0], [8.2486, 4.1243, 4.1243], [8.2486, 6.18645, 6.18645], [10.31075, 4.1243, 6.18645], [10.31075, 6.18645, 4.1243], [8.2486, 4.1243, 8.2486], [8.2486, 6.18645, 10.31075], [10.31075, 4.1243, 10.31075], [10.31075, 6.18645, 8.2486], [8.2486, 8.2486, 0.0], [8.2486, 10.31075, 2.06215], [10.31075, 8.2486, 2.06215], [10.31075, 10.31075, 0.0], [8.2486, 8.2486, 4.1243], [8.2486, 10.31075, 6.18645], [10.31075, 8.2486, 6.18645], [10.31075, 10.31075, 4.1243], [8.2486, 8.2486, 8.2486], [8.2486, 10.31075, 10.31075], [10.31075, 8.2486, 10.31075], [10.31075, 10.31075, 8.2486]]}, "relaxed_by_dft_angstrom": {"symbols": ["Au", "Au", "Au", "Au", "Au", "Au", "Au", "Au", "Au", "Au", "Au", "Au", "Au", "Au", "Au", "Au", "Au", "Au", "Au", "Au", "Au", "Au", "Au", "Au", "Au", "Au", "Au", "Au", "Au", "Au", "Au", "Au", "Au", "Au", "Au", "Au", "Au", "Au", "Au", "Au", "Au", "Au", "Au", "Au", "Au", "Au", "Au", "Au", "Au", "Au", "Au", "Au", "Au", "Au", "Au", "Au", "Au", "Au", "Au", "Au", "Au", "Au", "Au", "Au", "Au", "Au", "Au", "Au", "Au", "Au", "Au", "Au", "Au", "Au", "Au", "Au", "Au", "Au", "Au", "Au", "Au", "Au", "Au", "Au", "Au", "Au", "Au", "Au", "Au", "Au", "Au", "Au", "Au", "Au", "Au", "Au", "Au", "Au", "Au", "Au", "Au", "Au", "Au", "Au", "Au", "Au", "Au", "Au"], "cell": [[12.3729, 0.0, 0.0], [0.0, 12.3729, 0.0], [0.0, 0.0, 12.3729]], "positions": [[0.0, 0.0, 0.0], [0.0, 2.06215, 2.06215], [2.06215, 0.0, 2.06215], [2.06215, 2.06215, 0.0], [0.0, 0.0, 4.1243], [0.0, 2.06215, 6.18645], [2.06215, 0.0, 6.18645], [2.06215, 2.06215, 4.1243], [0.0, 0.0, 8.2486], [0.0, 2.06215, 10.31075], [2.06215, 0.0, 10.31075], [2.06215, 2.06215, 8.2486], [0.0, 4.1243, 0.0], [0.0, 6.18645, 2.06215], [2.06215, 4.1243, 2.06215], [2.06215, 6.18645, 0.0], [0.0, 4.1243, 4.1243], [0.0, 6.18645, 6.18645], [2.06215, 4.1243, 6.18645], [2.06215, 6.18645, 4.1243], [0.0, 4.1243, 8.2486], [0.0, 6.18645, 10.31075], [2.06215, 4.1243, 10.31075], [2.06215, 6.18645, 8.2486], [0.0, 8.2486, 0.0], [0.0, 10.31075, 2.06215], [2.06215, 8.2486, 2.06215], [2.06215, 10.31075, 0.0], [0.0, 8.2486, 4.1243], [0.0, 10.31075, 6.18645], [2.06215, 8.2486, 6.18645], [2.06215, 10.31075, 4.1243], [0.0, 8.2486, 8.2486], [0.0, 10.31075, 10.31075], [2.06215, 8.2486, 10.31075], [2.06215, 10.31075, 8.2486], [4.1243, 0.0, 0.0], [4.1243, 2.06215, 2.06215], [6.18645, 0.0, 2.06215], [6.18645, 2.06215, 0.0], [4.1243, 0.0, 4.1243], [4.1243, 2.06215, 6.18645], [6.18645, 0.0, 6.18645], [6.18645, 2.06215, 4.1243], [4.1243, 0.0, 8.2486], [4.1243, 2.06215, 10.31075], [6.18645, 0.0, 10.31075], [6.18645, 2.06215, 8.2486], [4.1243, 4.1243, 0.0], [4.1243, 6.18645, 2.06215], [6.18645, 4.1243, 2.06215], [6.18645, 6.18645, 0.0], [4.1243, 4.1243, 4.1243], [4.1243, 6.18645, 6.18645], [6.18645, 4.1243, 6.18645], [6.18645, 6.18645, 4.1243], [4.1243, 4.1243, 8.2486], [4.1243, 6.18645, 10.31075], [6.18645, 4.1243, 10.31075], [6.18645, 6.18645, 8.2486], [4.1243, 8.2486, 0.0], [4.1243, 10.31075, 2.06215], [6.18645, 8.2486, 2.06215], [6.18645, 10.31075, 0.0], [4.1243, 8.2486, 4.1243], [4.1243, 10.31075, 6.18645], [6.18645, 8.2486, 6.18645], [6.18645, 10.31075, 4.1243], [4.1243, 8.2486, 8.2486], [4.1243, 10.31075, 10.31075], [6.18645, 8.2486, 10.31075], [6.18645, 10.31075, 8.2486], [8.2486, 0.0, 0.0], [8.2486, 2.06215, 2.06215], [10.31075, 0.0, 2.06215], [10.31075, 2.06215, 0.0], [8.2486, 0.0, 4.1243], [8.2486, 2.06215, 6.18645], [10.31075, 0.0, 6.18645], [10.31075, 2.06215, 4.1243], [8.2486, 0.0, 8.2486], [8.2486, 2.06215, 10.31075], [10.31075, 0.0, 10.31075], [10.31075, 2.06215, 8.2486], [8.2486, 4.1243, 0.0], [8.2486, 6.18645, 2.06215], [10.31075, 4.1243, 2.06215], [10.31075, 6.18645, 0.0], [8.2486, 4.1243, 4.1243], [8.2486, 6.18645, 6.18645], [10.31075, 4.1243, 6.18645], [10.31075, 6.18645, 4.1243], [8.2486, 4.1243, 8.2486], [8.2486, 6.18645, 10.31075], [10.31075, 4.1243, 10.31075], [10.31075, 6.18645, 8.2486], [8.2486, 8.2486, 0.0], [8.2486, 10.31075, 2.06215], [10.31075, 8.2486, 2.06215], [10.31075, 10.31075, 0.0], [8.2486, 8.2486, 4.1243], [8.2486, 10.31075, 6.18645], [10.31075, 8.2486, 6.18645], [10.31075, 10.31075, 4.1243], [8.2486, 8.2486, 8.2486], [8.2486, 10.31075, 10.31075], [10.31075, 8.2486, 10.31075], [10.31075, 10.31075, 8.2486]]}}, {"cell": "grain with one S", "site": "in place of one Au, 3 neighbours at 2.50 Å and the next at 3.03", "energy_from_the_grain_eV": 0.0, "k_mesh": [3, 3, 3], "energy_eV": -1409399.559643686, "stress_GPa": [[-0.3111, -0.0465, -0.0465], [-0.0465, -0.3111, 0.0465], [-0.0465, 0.0465, -0.3111]], "total_site_moment_bohr_magnetons": 0.0, "start_made_by": "relaxation in the learned potential PET-OMat", "start_angstrom": {"symbols": ["S", "Au", "Au", "Au", "Au", "Au", "Au", "Au", "Au", "Au", "Au", "Au", "Au", "Au", "Au", "Au", "Au", "Au", "Au", "Au", "Au", "Au", "Au", "Au", "Au", "Au", "Au", "Au", "Au", "Au", "Au", "Au", "Au", "Au", "Au", "Au", "Au", "Au", "Au", "Au", "Au", "Au", "Au", "Au", "Au", "Au", "Au", "Au", "Au", "Au", "Au", "Au", "Au", "Au", "Au", "Au", "Au", "Au", "Au", "Au", "Au", "Au", "Au", "Au", "Au", "Au", "Au", "Au", "Au", "Au", "Au", "Au", "Au", "Au", "Au", "Au", "Au", "Au", "Au", "Au", "Au", "Au", "Au", "Au", "Au", "Au", "Au", "Au", "Au", "Au", "Au", "Au", "Au", "Au", "Au", "Au", "Au", "Au", "Au", "Au", "Au", "Au", "Au", "Au", "Au", "Au", "Au", "Au"], "cell": [[12.3729, 0.0, 0.0], [0.0, 12.3729, 0.0], [0.0, 0.0, 12.3729]], "positions": [[0.443912, -0.440267, -0.436995], [0.009613, 2.027066, 2.030338], [2.077145, 0.018187, 2.093132], [2.077145, 2.08986, 0.021459], [0.000303, 0.003342, 4.110011], [-0.014512, 2.078024, 6.178877], [2.049933, 0.017131, 6.195763], [2.049659, 2.076007, 4.128038], [-0.0128, 0.016445, 8.237414], [-0.014543, 2.08986, 10.302672], [2.153257, 0.102259, 10.22656], [2.05024, 2.123117, 8.216283], [0.000303, 4.106739, 0.006614], [-0.014512, 6.175605, 2.081296], [2.049659, 4.124766, 2.079279], [2.049933, 6.19249, 0.020404], [-0.011685, 4.138264, 4.141536], [-0.010515, 6.213076, 6.216348], [2.0563, 4.14449, 6.180802], [2.0563, 6.17753, 4.147762], [-0.011973, 4.159031, 8.249981], [-0.013487, 6.19249, 10.329884], [2.060769, 4.139594, 10.319048], [2.059432, 6.197816, 8.262005], [-0.0128, 8.234141, 0.019717], [-0.014543, 10.2994, 2.093132], [2.05024, 8.213011, 2.126389], [2.153257, 10.223288, 0.105531], [-0.011973, 8.246709, 4.162303], [-0.013487, 10.326612, 6.195763], [2.059432, 8.258733, 6.201088], [2.060769, 10.315776, 4.142866], [-0.025403, 8.251371, 8.254643], [-0.098614, 10.223288, 10.22656], [2.051458, 8.252418, 10.328359], [2.051458, 10.325087, 8.25569], [4.142403, 0.016445, 0.019717], [4.131724, 2.070971, 2.074243], [6.20094, 0.018157, 2.081296], [6.20094, 2.078024, 0.021429], [4.129836, 0.015618, 4.162303], [4.122051, 2.084603, 6.187048], [6.163469, 0.01416, 6.216348], [6.194327, 2.070769, 4.12967], [4.125174, 0.029048, 8.254643], [4.163534, 2.123117, 10.329577], [6.184054, 0.017131, 10.329884], [6.192769, 2.084603, 8.257766], [4.129836, 4.159031, 0.01889], [4.122051, 6.183776, 2.087875], [6.194327, 4.126398, 2.074041], [6.163469, 6.213076, 0.017432], [4.128314, 4.126706, 4.129978], [4.123281, 6.197373, 6.200645], [6.189246, 4.132983, 6.190571], [6.189246, 6.187299, 4.136256], [4.128493, 4.145928, 8.251324], [4.117812, 6.197816, 10.320385], [6.199015, 4.14449, 10.323517], [6.179172, 6.197373, 8.256536], [4.125174, 8.251371, 0.03232], [4.163534, 10.326305, 2.126389], [6.192769, 8.254493, 2.087875], [6.184054, 10.326612, 0.020404], [4.128493, 8.248052, 4.1492], [4.117812, 10.317112, 6.201088], [6.179172, 8.253263, 6.200645], [6.199015, 10.320245, 4.147762], [4.109945, 8.2666, 8.269872], [4.124127, 10.325087, 10.328359], [6.178729, 8.258733, 10.320385], [6.178729, 10.317112, 8.262005], [8.269806, 0.003342, 0.006614], [8.274521, 2.055368, 2.058641], [10.349479, -0.005968, 2.030338], [10.349479, 2.027066, -0.002696], [8.238281, 0.015329, 4.141536], [8.250146, 2.070769, 6.18549], [10.298521, 0.018157, 6.178877], [10.321176, 2.055368, 4.105296], [8.217514, 0.015618, 8.249981], [8.251779, 2.076007, 10.330158], [10.286685, 0.018187, 10.302672], [10.305574, 2.070971, 8.248093], [8.238281, 4.138264, 0.018602], [8.250146, 6.182218, 2.074041], [10.321176, 4.102023, 2.058641], [10.298521, 6.175605, 0.021429], [8.25616, 4.120385, 4.123657], [8.243561, 6.187299, 6.190571], [10.305776, 4.126398, 6.18549], [10.305776, 6.182218, 4.12967], [8.249839, 4.126706, 8.251503], [8.232054, 6.17753, 10.323517], [10.300538, 4.124766, 10.330158], [10.291942, 6.183776, 8.257766], [8.217514, 8.246709, 0.01889], [8.251779, 10.326886, 2.079279], [10.305574, 8.244821, 2.074243], [10.286685, 10.2994, 0.021459], [8.249839, 8.248231, 4.129978], [8.232054, 10.320245, 6.180802], [10.291942, 8.254493, 6.187048], [10.300538, 10.326886, 4.128038], [8.230617, 8.248052, 8.251324], [8.236951, 10.315776, 10.319048], [10.253428, 8.213011, 10.329577], [10.253428, 10.326305, 8.216283]]}, "relaxed_by_dft_angstrom": {"symbols": ["S", "Au", "Au", "Au", "Au", "Au", "Au", "Au", "Au", "Au", "Au", "Au", "Au", "Au", "Au", "Au", "Au", "Au", "Au", "Au", "Au", "Au", "Au", "Au", "Au", "Au", "Au", "Au", "Au", "Au", "Au", "Au", "Au", "Au", "Au", "Au", "Au", "Au", "Au", "Au", "Au", "Au", "Au", "Au", "Au", "Au", "Au", "Au", "Au", "Au", "Au", "Au", "Au", "Au", "Au", "Au", "Au", "Au", "Au", "Au", "Au", "Au", "Au", "Au", "Au", "Au", "Au", "Au", "Au", "Au", "Au", "Au", "Au", "Au", "Au", "Au", "Au", "Au", "Au", "Au", "Au", "Au", "Au", "Au", "Au", "Au", "Au", "Au", "Au", "Au", "Au", "Au", "Au", "Au", "Au", "Au", "Au", "Au", "Au", "Au", "Au", "Au", "Au", "Au", "Au", "Au", "Au", "Au"], "cell": [[12.3729, 0.0, 0.0], [0.0, 12.3729, 0.0], [0.0, 0.0, 12.3729]], "positions": [[0.402721, -0.399076, -0.395804], [0.003099, 2.036291, 2.039563], [2.067936, 0.021512, 2.100678], [2.067936, 2.097406, 0.024784], [-0.005801, 0.009445, 4.120393], [-0.008192, 2.074853, 6.182917], [2.05872, 0.010185, 6.194232], [2.053586, 2.074624, 4.128475], [-0.015583, 0.019228, 8.236934], [-0.017868, 2.097406, 10.311881], [2.134269, 0.1025, 10.245548], [2.056631, 2.110503, 8.223432], [-0.005801, 4.117121, 0.012718], [-0.008192, 6.179645, 2.078125], [2.053586, 4.125203, 2.077896], [2.05872, 6.19096, 0.013457], [-0.008467, 4.141319, 4.144591], [-0.006434, 6.204939, 6.208211], [2.062859, 4.137206, 6.182023], [2.062859, 6.178751, 4.140478], [-0.006528, 4.147029, 8.246337], [-0.00654, 6.19096, 10.321097], [2.063074, 4.135848, 10.316743], [2.061033, 6.196235, 8.258638], [-0.015583, 8.233662, 0.0225], [-0.017868, 10.308609, 2.100678], [2.056631, 8.22016, 2.113775], [2.134269, 10.242276, 0.105772], [-0.006528, 8.243065, 4.150301], [-0.00654, 10.317825, 6.194232], [2.061033, 8.255366, 6.199508], [2.063074, 10.313471, 4.13912], [-0.017458, 8.254228, 8.2575], [-0.098855, 10.242276, 10.245548], [2.048197, 8.261807, 10.33162], [2.048197, 10.328348, 8.26508], [4.142883, 0.019228, 0.0225], [4.128015, 2.069565, 2.072838], [6.1969, 0.011837, 2.078125], [6.1969, 2.074853, 0.015109], [4.13348, 0.010173, 4.150301], [4.128663, 2.077559, 6.185505], [6.171606, 0.010079, 6.208211], [6.193097, 2.072204, 4.128595], [4.122317, 0.021102, 8.2575], [4.156385, 2.110503, 10.323186], [6.185584, 0.010185, 10.321097], [6.194311, 2.077559, 8.251154], [4.13348, 4.147029, 0.013445], [4.128663, 6.182233, 2.080831], [6.193097, 4.125323, 2.075476], [6.171606, 6.204939, 0.013351], [4.129164, 4.128333, 4.131606], [4.12077, 6.198523, 6.201795], [6.186864, 4.134027, 6.192953], [6.186864, 6.189681, 4.137299], [4.129751, 4.142037, 8.250066], [4.121179, 6.196235, 10.318784], [6.197794, 4.137206, 10.316958], [6.178022, 6.198523, 8.259047], [4.122317, 8.254228, 0.024375], [4.156385, 10.319914, 2.113775], [6.194311, 8.247882, 2.080831], [6.185584, 10.317825, 0.013457], [4.129751, 8.246794, 4.145309], [4.121179, 10.315511, 6.199508], [6.178022, 8.255774, 6.201795], [6.197794, 10.313685, 4.140478], [4.11062, 8.265925, 8.269197], [4.114737, 10.328348, 10.33162], [6.180309, 8.255366, 10.318784], [6.180309, 10.315511, 8.258638], [8.259424, 0.009445, 0.012718], [8.267434, 2.060158, 2.06343], [10.340254, 0.000546, 2.039563], [10.340254, 2.036291, 0.003818], [8.235226, 0.012112, 4.144591], [8.251222, 2.072204, 6.18672], [10.301692, 0.011837, 6.182917], [10.316387, 2.060158, 4.112383], [8.229515, 0.010173, 8.246337], [8.251342, 2.074624, 10.326231], [10.279139, 0.021512, 10.311881], [10.306979, 2.069565, 8.251802], [8.235226, 4.141319, 0.015384], [8.251222, 6.183448, 2.075476], [10.316387, 4.10911, 2.06343], [10.301692, 6.179645, 0.015109], [8.253103, 4.123441, 4.126713], [8.242518, 6.189681, 6.192953], [10.304341, 4.125323, 6.18672], [10.304341, 6.183448, 4.128595], [8.248211, 4.128333, 8.250653], [8.239339, 6.178751, 10.316958], [10.301921, 4.125203, 10.326231], [10.298986, 6.182233, 8.251154], [8.229515, 8.243065, 0.013445], [8.251342, 10.322959, 2.077896], [10.306979, 8.24853, 2.072838], [10.279139, 10.308609, 0.024784], [8.248211, 8.247381, 4.131606], [8.239339, 10.313685, 6.182023], [10.298986, 8.247882, 6.185505], [10.301921, 10.322959, 4.128475], [8.234507, 8.246794, 8.250066], [8.240697, 10.313471, 10.316743], [10.266042, 8.22016, 10.323186], [10.266042, 10.319914, 8.223432]]}}, {"cell": "close-packed stack, pure, with no fault", "dft_version": "0.2.0", "k_mesh": [15, 15, 5], "energy_eV": -315924.10330173257, "stress_GPa": [[-0.015, 0.0, -0.0], [0.0, -0.015, -0.0], [-0.0, -0.0, -0.097]], "total_site_moment_bohr_magnetons": 0.0, "start_made_by": "the ideal lattice", "start_angstrom": {"symbols": ["Au", "Au", "Au", "Au", "Au", "Au", "Au", "Au", "Au", "Au", "Au", "Au", "Au", "Au", "Au", "Au", "Au", "Au", "Au", "Au", "Au", "Au", "Au", "Au"], "cell": [[5.832217, -0.0, -0.0], [2.916108, 5.050848, -0.0], [0.0, -0.0, 14.285955]], "positions": [[0.0, 0.0, 0.0], [1.458054, 2.525424, -0.0], [2.916108, -0.0, -0.0], [4.374163, 2.525424, -0.0], [1.458054, 0.841808, 2.380993], [2.916108, 3.367232, 2.380993], [4.374163, 0.841808, 2.380993], [5.832217, 3.367232, 2.380993], [2.916108, 1.683616, 4.761985], [4.374163, 4.20904, 4.761985], [5.832217, 1.683616, 4.761985], [7.290271, 4.20904, 4.761985], [4.374163, 2.525424, 7.142978], [2.916108, -0.0, 7.142978], [1.458054, 2.525424, 7.142978], [-0.0, -0.0, 7.142978], [5.832217, 3.367232, 9.52397], [4.374163, 0.841808, 9.52397], [2.916108, 3.367232, 9.52397], [1.458054, 0.841808, 9.52397], [7.290271, 4.20904, 11.904963], [5.832217, 1.683616, 11.904963], [4.374163, 4.20904, 11.904963], [2.916108, 1.683616, 11.904963]]}, "relaxed_by_dft_angstrom": {"symbols": ["Au", "Au", "Au", "Au", "Au", "Au", "Au", "Au", "Au", "Au", "Au", "Au", "Au", "Au", "Au", "Au", "Au", "Au", "Au", "Au", "Au", "Au", "Au", "Au"], "cell": [[5.832217, 0.0, 0.0], [2.916108, 5.050848, 0.0], [0.0, 0.0, 14.285955]], "positions": [[0.0, 0.0, 0.0], [1.458054, 2.525424, 0.0], [2.916109, 0.0, 0.0], [4.374163, 2.525424, 0.0], [1.458054, 0.841808, 2.380993], [2.916108, 3.367232, 2.380993], [4.374163, 0.841808, 2.380993], [5.832217, 3.367232, 2.380993], [2.916108, 1.683616, 4.761985], [4.374162, 4.20904, 4.761985], [5.832217, 1.683616, 4.761985], [7.290271, 4.20904, 4.761985], [4.374163, 2.525424, 7.142978], [2.916109, 0.0, 7.142978], [1.458054, 2.525424, 7.142978], [0.0, 0.0, 7.142978], [5.832217, 3.367232, 9.52397], [4.374163, 0.841808, 9.52397], [2.916108, 3.367232, 9.52397], [1.458054, 0.841808, 9.52397], [7.290271, 4.20904, 11.904963], [5.832217, 1.683616, 11.904963], [4.374162, 4.20904, 11.904963], [2.916108, 1.683616, 11.904963]]}}, {"cell": "close-packed stack, pure, with a fault", "dft_version": "0.2.0", "k_mesh": [15, 15, 5], "energy_eV": -315924.04367956345, "stress_GPa": [[0.1428, 0.0055, 0.0061], [0.0055, 0.1492, -0.0035], [0.0061, -0.0035, -0.6227]], "total_site_moment_bohr_magnetons": 0.0, "start_made_by": "the ideal lattice", "start_angstrom": {"symbols": ["Au", "Au", "Au", "Au", "Au", "Au", "Au", "Au", "Au", "Au", "Au", "Au", "Au", "Au", "Au", "Au", "Au", "Au", "Au", "Au", "Au", "Au", "Au", "Au"], "cell": [[5.832217, -0.0, -0.0], [2.916108, 5.050848, -0.0], [-1.458054, 0.841808, 14.285955]], "positions": [[0.0, 0.0, 0.0], [1.458054, 2.525424, -0.0], [2.916108, -0.0, -0.0], [4.374163, 2.525424, -0.0], [1.458054, 0.841808, 2.380993], [2.916108, 3.367232, 2.380993], [4.374163, 0.841808, 2.380993], [5.832217, 3.367232, 2.380993], [2.916108, 1.683616, 4.761985], [4.374163, 4.20904, 4.761985], [5.832217, 1.683616, 4.761985], [7.290271, 4.20904, 4.761985], [4.374163, 2.525424, 7.142978], [5.832217, 5.050848, 7.142978], [1.458054, 2.525424, 7.142978], [2.916108, 5.050848, 7.142978], [5.832217, 3.367232, 9.52397], [4.374163, 0.841808, 9.52397], [2.916108, 3.367232, 9.52397], [1.458054, 0.841808, 9.52397], [1.458054, 4.20904, 11.904963], [0.0, 1.683616, 11.904963], [4.374163, 4.20904, 11.904963], [2.916108, 1.683616, 11.904963]]}, "relaxed_by_dft_angstrom": {"symbols": ["Au", "Au", "Au", "Au", "Au", "Au", "Au", "Au", "Au", "Au", "Au", "Au", "Au", "Au", "Au", "Au", "Au", "Au", "Au", "Au", "Au", "Au", "Au", "Au"], "cell": [[5.832217, 0.0, 0.0], [2.916108, 5.050848, 0.0], [-1.458054, 0.841808, 14.285955]], "positions": [[-7.6e-05, 4.4e-05, 0.008715], [1.457978, 2.525468, 0.008715], [2.916033, 4.4e-05, 0.008715], [4.374087, 2.525468, 0.008715], [1.45807, 0.841799, 2.394103], [2.916124, 3.367223, 2.394103], [4.374178, 0.841799, 2.394103], [5.832232, 3.367223, 2.394103], [2.916099, 1.683621, 4.766628], [4.374153, 4.209045, 4.766628], [5.832208, 1.683621, 4.766628], [7.290262, 4.209045, 4.766628], [4.374172, 2.525419, 7.138335], [5.832226, 5.050843, 7.138335], [1.458063, 2.525419, 7.138335], [2.916117, 5.050843, 7.138335], [5.832201, 3.367241, 9.51086], [4.374147, 0.841817, 9.51086], [2.916093, 3.367241, 9.51086], [1.458039, 0.841817, 9.51086], [1.45813, 4.208996, 11.896248], [7.6e-05, 1.683572, 11.896248], [4.374238, 4.208996, 11.896248], [2.916184, 1.683572, 11.896248]]}}, {"cell": "close-packed stack, one S, with no fault", "k_mesh": [11, 11, 4], "energy_eV": -303665.0865912365, "stress_GPa": [[0.0443, 0.0, 0.0], [0.0, 0.0443, 0.0], [0.0, 0.0, 0.6927]], "total_site_moment_bohr_magnetons": 0.0, "start_made_by": "relaxation in the learned potential PET-OMat", "start_angstrom": {"symbols": ["S", "Au", "Au", "Au", "Au", "Au", "Au", "Au", "Au", "Au", "Au", "Au", "Au", "Au", "Au", "Au", "Au", "Au", "Au", "Au", "Au", "Au", "Au", "Au"], "cell": [[5.856258, 0.0, 0.0], [2.928129, 5.071669, 0.0], [0.0, 0.0, 14.344845]], "positions": [[0.005126, 0.016423, 0.641963], [1.456176, 2.559772, -0.123173], [2.933255, 0.001395, -0.123173], [4.410334, 2.559772, -0.123173], [1.519859, 0.890955, 2.382237], [2.933255, 3.339029, 2.382237], [4.346651, 0.890955, 2.382237], [5.861384, 3.397536, 2.351675], [2.933255, 1.70698, 4.716253], [4.405146, 4.238295, 4.769443], [5.861384, 1.716017, 4.769443], [7.317622, 4.238295, 4.769443], [4.383759, 2.544429, 7.136726], [2.933255, 0.032082, 7.136726], [1.482751, 2.544429, 7.136726], [0.005126, 0.016423, 7.116625], [5.861384, 3.397536, 9.462898], [4.402216, 0.858875, 9.520903], [2.933255, 3.40319, 9.520903], [1.464294, 0.858875, 9.520903], [7.334347, 4.247952, 11.886342], [5.861384, 1.696704, 11.886342], [4.388421, 4.247952, 11.886342], [2.933255, 1.70698, 11.895563]]}, "relaxed_by_dft_angstrom": {"symbols": ["S", "Au", "Au", "Au", "Au", "Au", "Au", "Au", "Au", "Au", "Au", "Au", "Au", "Au", "Au", "Au", "Au", "Au", "Au", "Au", "Au", "Au", "Au", "Au"], "cell": [[5.856258, 0.0, 0.0], [2.928129, 5.071669, 0.0], [0.0, 0.0, 14.344845]], "positions": [[0.005126, 0.016423, 0.643816], [1.461129, 2.556912, -0.128958], [2.933255, 0.007114, -0.128958], [4.405381, 2.556912, -0.128958], [1.528064, 0.895692, 2.381025], [2.933255, 3.329555, 2.381025], [4.338446, 0.895692, 2.381025], [5.861384, 3.397536, 2.335408], [2.933255, 1.70698, 4.729827], [4.404317, 4.238774, 4.761447], [5.861384, 1.71506, 4.761447], [7.318451, 4.238774, 4.761447], [4.384441, 2.544822, 7.136882], [2.933255, 0.031294, 7.136882], [1.482069, 2.544822, 7.136882], [0.005126, 0.016423, 7.119854], [5.861384, 3.397536, 9.4613], [4.404083, 0.857797, 9.527675], [2.933255, 3.405346, 9.527675], [1.462427, 0.857797, 9.527675], [7.333409, 4.24741, 11.896817], [5.861384, 1.697788, 11.896817], [4.389359, 4.24741, 11.896817], [2.933255, 1.70698, 11.887542]]}}, {"cell": "close-packed stack, one S in layer 1 from a fault", "k_mesh": [11, 11, 4], "energy_eV": -303665.0301609004, "stress_GPa": [[0.236, -0.0417, -0.2175], [-0.0417, 0.1879, 0.1256], [-0.2175, 0.1256, 0.6986]], "total_site_moment_bohr_magnetons": 0.0, "start_made_by": "relaxation in the learned potential PET-OMat", "start_angstrom": {"symbols": ["S", "Au", "Au", "Au", "Au", "Au", "Au", "Au", "Au", "Au", "Au", "Au", "Au", "Au", "Au", "Au", "Au", "Au", "Au", "Au", "Au", "Au", "Au", "Au"], "cell": [[5.856258, 0.0, 0.0], [2.928129, 5.071669, 0.0], [-1.464065, 0.845278, 14.344845]], "positions": [[0.001824, 0.01833, 0.626845], [1.473121, 2.549989, -0.113902], [2.936697, 0.015874, -0.114991], [4.399517, 2.549552, -0.114991], [1.518562, 0.887496, 2.385585], [2.935602, 3.341882, 2.385585], [4.351242, 0.888304, 2.390329], [5.861326, 3.39757, 2.348508], [2.93387, 1.706624, 4.717973], [4.404457, 4.238693, 4.772039], [5.864457, 1.71524, 4.766287], [7.319832, 4.236022, 4.766287], [4.389427, 2.542788, 7.131452], [5.865639, 5.099662, 7.131452], [1.476463, 2.548059, 7.137793], [2.92913, 5.090473, 7.118693], [5.85768, 3.399674, 9.486514], [4.399097, 0.860675, 9.526877], [2.934941, 3.404088, 9.497686], [1.464359, 0.856965, 9.497686], [1.465421, 4.253229, 11.894196], [-0.005779, 1.705037, 11.894196], [4.396608, 4.243224, 11.882562], [2.937125, 1.704745, 11.88777]]}, "relaxed_by_dft_angstrom": {"symbols": ["S", "Au", "Au", "Au", "Au", "Au", "Au", "Au", "Au", "Au", "Au", "Au", "Au", "Au", "Au", "Au", "Au", "Au", "Au", "Au", "Au", "Au", "Au", "Au"], "cell": [[5.856258, 0.0, 0.0], [2.928129, 5.071669, 0.0], [-1.464065, 0.845278, 14.344845]], "positions": [[-0.023061, 0.032697, 0.630521], [1.469595, 2.552024, -0.11548], [2.935863, 0.018021, -0.119572], [4.397239, 2.5492, -0.119572], [1.525637, 0.891003, 2.376501], [2.936102, 3.334001, 2.376501], [4.341583, 0.893881, 2.418736], [5.857316, 3.399885, 2.327821], [2.92896, 1.709459, 4.740438], [4.405353, 4.238176, 4.762578], [5.87042, 1.715801, 4.758517], [7.322327, 4.230578, 4.758517], [4.393014, 2.543428, 7.130168], [5.866878, 5.096236, 7.130168], [1.474281, 2.549319, 7.144547], [2.930201, 5.089855, 7.115145], [5.858362, 3.39928, 9.489863], [4.401773, 0.85913, 9.527087], [2.937459, 3.405339, 9.499938], [1.464534, 0.854159, 9.499938], [1.471102, 4.249147, 11.898622], [0.000597, 1.702157, 11.898622], [4.405546, 4.238064, 11.887754], [2.939536, 1.703353, 11.885072]]}}, {"cell": "close-packed stack, one S in layer 2 from a fault", "k_mesh": [11, 11, 4], "energy_eV": -303664.99988805084, "stress_GPa": [[0.2677, -0.0404, -0.209], [-0.0404, 0.2211, 0.1207], [-0.209, 0.1207, 0.484]], "total_site_moment_bohr_magnetons": 0.0, "start_made_by": "relaxation in the learned potential PET-OMat", "start_angstrom": {"symbols": ["Au", "Au", "Au", "Au", "S", "Au", "Au", "Au", "Au", "Au", "Au", "Au", "Au", "Au", "Au", "Au", "Au", "Au", "Au", "Au", "Au", "Au", "Au", "Au"], "cell": [[5.856258, 0.0, 0.0], [2.928129, 5.071669, 0.0], [-1.464065, 0.845278, 14.344845]], "positions": [[0.014948, 0.019087, -0.057662], [1.471794, 2.542419, -0.057662], [2.924268, 0.021612, -0.044995], [4.399276, 2.551128, -0.069637], [1.459852, 0.867093, 3.024899], [2.92599, 3.40173, 2.276872], [4.40133, 0.847513, 2.280406], [5.875677, 3.401157, 2.280406], [2.980757, 1.736671, 4.770724], [4.395357, 4.18683, 4.770724], [5.809539, 1.736912, 4.778997], [7.322557, 4.244483, 4.747139], [4.395544, 2.553283, 7.106969], [5.864584, 5.086244, 7.158276], [1.467567, 2.559916, 7.154918], [2.925811, 5.085669, 7.154918], [5.854551, 3.389585, 9.520163], [4.400788, 0.871593, 9.520163], [2.942691, 3.392088, 9.509776], [1.467627, 0.862604, 9.508059], [1.472069, 4.241152, 11.873193], [0.009857, 1.704248, 11.919771], [4.397251, 4.245455, 11.887998], [2.930933, 1.705718, 11.887998]]}, "relaxed_by_dft_angstrom": {"symbols": ["Au", "Au", "Au", "Au", "S", "Au", "Au", "Au", "Au", "Au", "Au", "Au", "Au", "Au", "Au", "Au", "Au", "Au", "Au", "Au", "Au", "Au", "Au", "Au"], "cell": [[5.856258, 0.0, 0.0], [2.928129, 5.071669, 0.0], [-1.464065, 0.845278, 14.344845]], "positions": [[0.007994, 0.020205, -0.047788], [1.46735, 2.547883, -0.047788], [2.919258, 0.024504, -0.030201], [4.397825, 2.551966, -0.072564], [1.450189, 0.872672, 3.022001], [2.928023, 3.400556, 2.275694], [4.402556, 0.854478, 2.279392], [5.870258, 3.396613, 2.279392], [2.991577, 1.738496, 4.760749], [4.399186, 4.176547, 4.760749], [5.803477, 1.740412, 4.795512], [7.321813, 4.244913, 4.734703], [4.393244, 2.55461, 7.124527], [5.864426, 5.086336, 7.149815], [1.472747, 2.558581, 7.142306], [2.929557, 5.08185, 7.142306], [5.859118, 3.388019, 9.51823], [4.404428, 0.868422, 9.51823], [2.94082, 3.393168, 9.506535], [1.467381, 0.862746, 9.5062], [1.476423, 4.238638, 11.875702], [0.013545, 1.702118, 11.929443], [4.398317, 4.245872, 11.889634], [2.931105, 1.704586, 11.889634]]}}, {"cell": "close-packed stack, one S in layer 3 from a fault", "k_mesh": [11, 11, 4], "energy_eV": -303665.0002425355, "stress_GPa": [[0.2203, -0.0348, -0.2013], [-0.0348, 0.1801, 0.1162], [-0.2013, 0.1162, 0.3611]], "total_site_moment_bohr_magnetons": 0.0, "start_made_by": "relaxation in the learned potential PET-OMat", "start_angstrom": {"symbols": ["Au", "Au", "Au", "Au", "Au", "Au", "Au", "Au", "S", "Au", "Au", "Au", "Au", "Au", "Au", "Au", "Au", "Au", "Au", "Au", "Au", "Au", "Au", "Au"], "cell": [[5.856258, 0.0, 0.0], [2.928129, 5.071669, 0.0], [-1.464065, 0.845278, 14.344845]], "positions": [[-0.008337, 0.013472, 0.056488], [1.449013, 2.553184, -0.007864], [2.918754, 0.006126, 0.002209], [4.3897, 2.553879, 0.002209], [1.404392, 0.82911, 2.391748], [2.919793, 3.453863, 2.391748], [4.436069, 0.828605, 2.391548], [5.848578, 3.394206, 2.416615], [2.920363, 1.703699, 4.127274], [4.399761, 4.23068, 4.890118], [5.849828, 1.718216, 4.887756], [7.300653, 4.231118, 4.887756], [4.37506, 2.542138, 7.220616], [5.849731, 5.096343, 7.220616], [1.468335, 2.542028, 7.218748], [2.921872, 5.08394, 7.208834], [5.854327, 3.390886, 9.626805], [4.383365, 0.859034, 9.584319], [2.91801, 3.389919, 9.58329], [1.458877, 0.862626, 9.58329], [1.45925, 4.251016, 11.977533], [-0.016235, 1.695401, 11.977533], [4.375818, 4.244504, 11.945177], [2.922891, 1.702239, 11.98498]]}, "relaxed_by_dft_angstrom": {"symbols": ["Au", "Au", "Au", "Au", "Au", "Au", "Au", "Au", "S", "Au", "Au", "Au", "Au", "Au", "Au", "Au", "Au", "Au", "Au", "Au", "Au", "Au", "Au", "Au"], "cell": [[5.856258, 0.0, 0.0], [2.928129, 5.071669, 0.0], [-1.464065, 0.845278, 14.344845]], "positions": [[-0.011698, 0.015413, 0.041138], [1.444059, 2.556044, 0.005612], [2.910355, 0.008246, 0.012138], [4.383664, 2.560093, 0.012138], [1.394182, 0.827143, 2.40668], [2.916393, 3.463688, 2.40668], [4.439648, 0.826539, 2.378233], [5.850003, 3.393383, 2.437242], [2.932808, 1.696513, 4.136175], [4.395162, 4.233336, 4.894225], [5.843978, 1.714255, 4.893942], [7.301158, 4.238165, 4.893942], [4.376446, 2.543774, 7.213387], [5.849007, 5.094325, 7.213387], [1.470475, 2.540792, 7.201962], [2.920041, 5.084997, 7.20945], [5.855531, 3.390191, 9.624458], [4.384374, 0.858451, 9.574607], [2.919225, 3.388418, 9.571042], [1.460785, 0.862324, 9.571042], [1.465543, 4.243992, 11.972289], [-0.007005, 1.693463, 11.972289], [4.378513, 4.242948, 11.948467], [2.927221, 1.699739, 11.978823]]}}], "run_times": ["r²SCAN equation of state in the DFT code (1 atoms): 14 s on 16 vCPUs (Intel Xeon).", "vibrations with the learned potential PET-OMat (108 atoms): 68 s on 16 vCPUs (Intel Xeon).", "search for sites, and vibrations, with the learned potential PET-OMat (108 atoms): 163 s on 16 vCPUs (AMD EPYC).", "r²SCAN relaxation, 8 runs (24 to 108 atoms): 36 to 687 s each on 16 vCPUs (AMD EPYC, Intel Xeon).", "r²SCAN relaxation (24 atoms): 57 s on 60 vCPUs (AMD EPYC).", "search for states of lower symmetry with the learned potential PET-OMat (24 atoms): 26 s on 16 vCPUs (Intel Xeon)."]}